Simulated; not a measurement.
{"material": "amorphous Ta₅₉Al₂₅Ba₁₆ oxide", "family": "optical oxide films and glasses", "design": {"base": "Ta", "second": "Al", "second_percent": 25, "third": "Ba", "third_percent": 16, "fourth": null, "fourth_percent": 0}, "nominal_atomic_percent": {"Al": 8.31, "Ba": 5.32, "O": 66.78, "Ta": 19.6}, "method": "One cell of this glass, which learned potentials quenched from the melt and DFT then relaxed. One cell's values scatter about the glass's. Springs kept the hot anions from pairing. So fast a quench leaves more disorder than a real glass has, and the composition may really crystallise or unmix. VASP then calculated the cells in r²SCAN+rVV10 at one k-point, without spin. A cell counts as relaxed if no force is over 0.15 eV/Å. A learned potential proposes how the ions follow a strain or a field, and directions in which it slides are pinned. That can leave one cell's modulus a fifth too high. The moduli are Voigt's averages, an upper bound. Neighbours are counted within 1.32 times the cation's usual distance to its three nearest anions, and their means are over the cations. The mean bond length averages each kind of bond's median. The formation energy is from the elements' crystals and molecules, whose runs had their own cutoff and k-meshes, with no correction. The electrons' responses are plain r²SCAN's. The spectrum is of independent electrons on a finer mesh, with the empty bands raised by HSE06's shift. Tauc's line is fitted where α is 30,000 to 200,000 per cm, and no gap is given where it ends well below the cells' lowest transitions. The index is at 633 nm, from ε∞ in a finite field, with that spectrum's dispersion.", "check_against_measurements": {"summary": "Against measurements on dense films and bulk glasses of oxides and oxynitrides, this method's mean error, and its root-mean-square error in a change, were: density 1% low and 5% (45 cases); Young's modulus 18% low and 21% (29 cases); index 1% high and 3% (34 cases); dielectric constant κ 3% low and 37% (76 cases); Tauc gap 13% low and 23% (31 cases, and 1 with no value). Over amorphous materials of all sorts, they were 1% high and 2% for 50 bond lengths, and 1% high and 13% for 53 coordination numbers. No formation energy or thermal conductivity was compared.", "properties": {"density": {"bar": "met", "least_change_taken_as_resolved": "12%"}, "Young's modulus": {"bar": "missed, with an error in a change of 21% (23% among films), against a bar of 11% and 64% for predicting no change", "least_change_taken_as_resolved": "26%"}, "refractive index": {"bar": "missed, with an error in a change of 4.1% among films, against a bar of 3.5% and 19% for predicting no change", "least_change_taken_as_resolved": "7%"}, "dielectric constant κ": {"bar": "missed, with an error in a change of 37% (45% among films), against a bar of 15% and 90% for predicting no change", "least_change_taken_as_resolved": "57%"}, "Tauc gap": {"bar": "missed, with an error in a change of 23%, against a bar of 9% and 39% for predicting no change", "least_change_taken_as_resolved": "26%"}, "mean bond length": {"bar": "missed, with an error in a change of 2.7% among films, against a bar of 2% and 22% for predicting no change", "least_change_taken_as_resolved": "4%"}, "mean coordination number": {"bar": "missed, with an error in a change of 13% (15% among films), against a bar of 10% and 69% for predicting no change", "least_change_taken_as_resolved": "17%"}}}, "atoms_in_the_cell": {"Al": 8, "Ba": 5, "O": 67, "Ta": 20}, "density_g_per_cm3": 6.7, "youngs_modulus_gpa": 92.761, "mean_coordination": 5.97, "mean_bond_length_angstrom": 2.159, "formation_energy_ev_per_atom": -3.138, "static_dielectric_constant": 15.936, "refractive_index": 1.966, "tauc_gap_ev": 4.805, "bulk_modulus_gpa": 83.943, "shear_modulus_gpa": 35.248, "electronic_dielectric_constant": 3.735, "hse06_gap_between_levels_at_gamma_ev": 4.714, "failures": [], "structure_from_the_learned_potential": {"cubic_cell_side_angstrom": 11.251, "positions_angstrom": {"Al": [[6.092, 0.176, 4.03], [9.151, 11.01, 5.043], [2.972, 9.389, 0.798], [1.783, 2.093, 2.628], [2.669, 7.619, 3.053], [4.447, 2.597, 2.872], [0.027, 8.889, 6.283], [1.566, 9.371, 9.38]], "Ba": [[0.849, 2.029, 6.09], [4.561, 4.381, 8.364], [7.158, 3.947, 4.017], [7.052, 8.165, 2.396], [9.205, 3.272, 8.97]], "O": [[7.388, 10.795, 5.13], [4.71, 3.082, 10.704], [5.622, 10.289, 8.752], [3.664, 1.165, 8.917], [7.728, 8.572, 6.026], [10.676, 1.061, 7.904], [6.928, 4.482, 9.808], [10.032, 10.172, 6.334], [9.423, 6.157, 11.022], [8.821, 6.249, 8.217], [10.22, 10.782, 3.611], [3.341, 1.837, 1.68], [9.133, 0.541, 1.381], [9.511, 0.434, 10.135], [0.942, 4.891, 4.765], [10.333, 3.556, 0.13], [9.13, 1.509, 4.646], [9.138, 3.122, 2.374], [0.881, 9.361, 4.791], [2.164, 8.389, 10.729], [0.25, 5.631, 1.03], [2.265, 9.454, 2.504], [5.648, 1.811, 3.853], [2.484, 5.451, 10.495], [10.189, 4.159, 6.431], [3.434, 7.53, 1.494], [3.278, 8.298, 4.563], [1.965, 2.562, 10.66], [5.587, 0.291, 6.669], [8.226, 10.852, 7.954], [2.032, 0.604, 3.665], [6.824, 10.975, 2.446], [4.997, 4.265, 5.345], [4.723, 9.151, 0.235], [5.058, 5.707, 0.213], [2.841, 5.793, 3.367], [1.498, 3.736, 1.797], [7.313, 2.347, 0.291], [9.586, 8.168, 3.334], [0.308, 4.299, 9.216], [4.675, 7.465, 9.481], [3.325, 6.202, 6.213], [5.276, 0.678, 0.272], [0.893, 7.317, 2.948], [9.669, 8.838, 9.64], [8.438, 5.921, 5.38], [10.255, 5.288, 3.231], [3.03, 9.677, 8.522], [0.464, 10.648, 9.977], [10.881, 9.584, 1.198], [0.371, 1.173, 1.472], [5.453, 3.748, 2.066], [7.158, 7.668, 10.962], [2.737, 11.004, 0.085], [7.726, 5.094, 1.396], [2.98, 3.053, 3.841], [0.26, 2.425, 3.618], [2.81, 11.085, 6.182], [5.948, 6.327, 6.925], [7.208, 8.285, 8.462], [5.749, 7.059, 4.273], [4.597, 10.502, 4.006], [10.847, 7.176, 6.119], [5.07, 9.022, 6.6], [0.434, 9.282, 7.955], [7.232, 10.218, 10.913], [2.704, 3.574, 6.684]], "Ta": [[6.804, 10.073, 7.026], [8.663, 7.341, 9.818], [9.996, 1.583, 2.947], [0.995, 4.176, 10.852], [3.991, 11.034, 7.731], [11.099, 9.043, 3.044], [7.679, 6.909, 6.825], [10.408, 5.54, 5.323], [3.675, 6.814, 10.987], [10.724, 11.241, 0.31], [10.143, 10.694, 8.486], [6.211, 4.008, 0.228], [5.915, 8.901, 10.068], [3.548, 1.428, 11.006], [1.058, 5.272, 2.821], [2.789, 10.357, 4.358], [3.221, 4.487, 5.187], [9.586, 4.833, 1.299], [7.085, 0.48, 0.731], [4.652, 7.433, 5.671]]}}, "structure_relaxed_by_dft": {"cubic_cell_side_angstrom": 11.15, "positions_angstrom": {"Al": [[6.003, 0.164, 3.967], [9.126, 10.927, 4.951], [2.904, 9.273, 0.831], [1.834, 2.068, 2.522], [2.565, 7.461, 3.094], [4.434, 2.593, 2.868], [0.01, 8.793, 6.237], [1.578, 9.292, 9.292]], "Ba": [[0.767, 2.086, 5.992], [4.514, 4.418, 8.364], [7.13, 3.883, 4.099], [6.89, 7.896, 2.244], [9.094, 3.228, 8.892]], "O": [[7.362, 10.812, 5.041], [4.645, 3.084, 10.697], [5.613, 10.256, 8.655], [3.661, 1.164, 8.825], [7.664, 8.577, 5.889], [10.639, 1.107, 7.888], [6.869, 4.484, 9.773], [9.952, 10.108, 6.285], [9.418, 6.11, 10.96], [8.717, 6.158, 8.136], [10.124, 10.649, 3.503], [3.42, 1.703, 1.703], [9.098, 0.594, 1.391], [9.38, 0.395, 10.08], [0.946, 4.846, 4.887], [10.263, 3.469, 0.164], [9.33, 1.531, 4.65], [8.975, 3.062, 2.374], [0.809, 9.24, 4.733], [2.097, 8.289, 10.647], [0.281, 5.476, 1.11], [2.094, 9.361, 2.486], [5.635, 1.816, 3.833], [2.498, 5.399, 10.387], [9.94, 4.071, 6.341], [3.361, 7.487, 1.55], [3.191, 8.249, 4.547], [1.926, 2.465, 10.502], [5.52, 0.349, 6.541], [8.163, 10.879, 7.861], [1.795, 0.66, 3.686], [6.717, 10.861, 2.375], [4.993, 4.185, 5.46], [4.643, 8.976, 0.192], [5.039, 5.727, 0.307], [2.805, 5.669, 3.418], [1.814, 3.707, 1.619], [7.227, 2.341, 0.353], [9.4, 8.02, 3.212], [0.297, 4.289, 9.104], [4.64, 7.35, 9.349], [3.264, 6.16, 6.22], [5.3, 0.608, 0.082], [0.818, 7.117, 3.002], [9.613, 8.785, 9.499], [8.326, 5.929, 5.269], [10.134, 5.182, 3.248], [3.063, 9.568, 8.473], [0.492, 10.598, 9.86], [10.747, 9.439, 1.123], [0.43, 1.156, 1.49], [5.404, 3.811, 2.137], [7.078, 7.496, 10.757], [2.702, 10.877, 0.103], [7.655, 5.122, 1.443], [2.958, 3.028, 3.832], [0.317, 2.843, 3.335], [2.701, 10.975, 6.123], [5.894, 6.334, 6.872], [7.176, 8.285, 8.317], [5.618, 6.979, 4.224], [4.447, 10.485, 3.911], [10.637, 7.128, 6.144], [5.0, 9.028, 6.518], [0.475, 9.216, 7.869], [7.222, 9.994, 10.843], [2.674, 3.502, 6.712]], "Ta": [[6.78, 10.05, 6.924], [8.647, 7.251, 9.717], [10.017, 1.628, 2.868], [1.013, 4.112, 10.734], [3.959, 10.938, 7.611], [10.951, 8.863, 2.971], [7.626, 6.914, 6.734], [10.289, 5.485, 5.286], [3.643, 6.795, 10.911], [10.664, 11.122, 0.291], [10.073, 10.616, 8.377], [6.16, 4.014, 0.308], [5.871, 8.81, 9.914], [3.55, 1.388, 10.868], [1.078, 4.949, 2.867], [2.645, 10.284, 4.294], [3.22, 4.429, 5.234], [9.509, 4.775, 1.328], [7.08, 0.432, 0.681], [4.583, 7.396, 5.65]]}}, "run_times": ["melt and quench on the learned potential PET-MAD-S 1.6 (with VASP's single points, to correct its pressure), 6 runs (99 to 102 atoms): 6,696 to 7,727 s each on 4 vCPUs (AMD EPYC).", "r²SCAN+rVV10 relaxation in VASP, 6 runs (99 to 102 atoms): 530 to 1,729 s each on 16 vCPUs (AMD EPYC, Intel Xeon).", "r²SCAN response to a field in VASP, 4 runs (99 to 102 atoms): 1,496 to 3,084 s each on 16 vCPUs (AMD EPYC, Intel Xeon).", "r²SCAN+rVV10 force constants in VASP, 4 runs (99 to 102 atoms): 466 to 934 s each on 16 vCPUs (AMD EPYC, Intel Xeon).", "r²SCAN+rVV10 elastic constants in VASP, 6 runs (99 to 102 atoms): 766 to 1,276 s each on 16 vCPUs (AMD EPYC, Intel Xeon).", "HSE06 levels in VASP, 4 runs (99 to 102 atoms): 143 to 382 s each on 16 vCPUs (AMD EPYC).", "r²SCAN optical spectrum in VASP, 4 runs (99 to 102 atoms): 580 to 981 s each on 16 vCPUs (AMD EPYC, Intel Xeon)."]}